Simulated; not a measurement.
{"material": "amorphous Ti₉₂Hf₈ oxide", "family": "optical oxide films and glasses", "design": {"base": "Ti", "second": "Hf", "second_percent": 8, "third": null, "third_percent": 0, "fourth": null, "fourth_percent": 0}, "nominal_atomic_percent": {"Hf": 2.67, "O": 66.67, "Ti": 30.67}, "method": "One cell of this glass, which learned potentials quenched from the melt and DFT then relaxed. One cell's values scatter about the glass's. Springs kept the hot anions from pairing. So fast a quench leaves more disorder than a real glass has, and the composition may really crystallise or unmix. VASP then calculated the cells in r²SCAN+rVV10 at one k-point, without spin. A learned potential proposes how the ions follow a strain or a field, and directions in which it slides are pinned. That can leave one cell's modulus a fifth too high. The moduli are Voigt's averages, an upper bound. Neighbours are counted within 1.32 times the cation's usual distance to its three nearest anions, and their means are over the cations. The mean bond length averages each kind of bond's median. The formation energy is from the elements' crystals and molecules, with no correction. The electrons' responses are plain r²SCAN's. The spectrum is of independent electrons on a finer mesh, with the empty bands raised by HSE06's shift. Tauc's line is fitted where α is 30,000 to 200,000 per cm, and no gap is given where it ends well below the cells' lowest transitions. The index is at 633 nm, from ε∞ in a finite field, with that spectrum's dispersion.", "check_against_measurements": {"summary": "Against measurements on dense films and bulk glasses of oxides and oxynitrides, this method's mean error, and its root-mean-square error in a change, were: density 1% low and 5% (45 cases); Young's modulus 18% low and 21% (29 cases); index 1% high and 3% (34 cases); dielectric constant κ 3% low and 37% (76 cases); Tauc gap 13% low and 23% (31 cases, and 1 with no value). Over amorphous materials of all sorts, they were 1% high and 2% for 50 bond lengths, and 1% high and 13% for 53 coordination numbers. No formation energy or thermal conductivity was compared.", "properties": {"density": {"bar": "met", "least_change_taken_as_resolved": "12%"}, "Young's modulus": {"bar": "missed, with an error in a change of 21% (23% among films), against a bar of 11% and 64% for predicting no change", "least_change_taken_as_resolved": "26%"}, "refractive index": {"bar": "missed, with an error in a change of 4.1% among films, against a bar of 3.5% and 19% for predicting no change", "least_change_taken_as_resolved": "7%"}, "dielectric constant κ": {"bar": "missed, with an error in a change of 37% (45% among films), against a bar of 15% and 90% for predicting no change", "least_change_taken_as_resolved": "57%"}, "Tauc gap": {"bar": "missed, with an error in a change of 23%, against a bar of 9% and 39% for predicting no change", "least_change_taken_as_resolved": "26%"}, "mean bond length": {"bar": "missed, with an error in a change of 2.7% among films, against a bar of 2% and 22% for predicting no change", "least_change_taken_as_resolved": "4%"}, "mean coordination number": {"bar": "missed, with an error in a change of 13% (15% among films), against a bar of 10% and 69% for predicting no change", "least_change_taken_as_resolved": "17%"}}}, "atoms_in_the_cell": {"Hf": 2, "O": 66, "Ti": 31}, "density_g_per_cm3": 4.196, "youngs_modulus_gpa": 122.079, "mean_coordination": 5.667, "mean_bond_length_angstrom": 1.944, "formation_energy_ev_per_atom": -3.318, "static_dielectric_constant": 27.229, "refractive_index": 2.382, "tauc_gap_ev": 4.168, "bulk_modulus_gpa": 110.073, "shear_modulus_gpa": 46.413, "electronic_dielectric_constant": 5.341, "hse06_gap_between_levels_at_gamma_ev": 4.203, "failures": [], "structure_from_the_learned_potential": {"cubic_cell_side_angstrom": 10.446, "positions_angstrom": {"Hf": [[7.925, 6.611, 3.423], [7.74, 9.267, 1.401]], "O": [[4.186, 3.645, 8.459], [7.041, 0.336, 3.959], [7.428, 4.642, 3.861], [4.414, 4.875, 1.717], [1.089, 4.056, 8.389], [5.598, 2.691, 3.73], [9.188, 3.813, 7.867], [10.286, 3.932, 5.41], [9.419, 7.652, 4.436], [2.3, 6.701, 8.471], [6.142, 0.231, 1.237], [8.961, 2.734, 10.1], [6.909, 8.363, 3.126], [0.629, 3.52, 0.635], [8.388, 5.493, 9.659], [0.695, 0.841, 10.162], [8.793, 7.361, 1.529], [5.904, 8.387, 0.478], [9.434, 2.637, 2.737], [6.657, 3.137, 9.164], [4.392, 9.312, 3.121], [3.128, 6.988, 3.865], [6.535, 5.068, 7.145], [7.833, 7.481, 8.046], [0.976, 9.668, 8.057], [0.838, 1.105, 2.304], [10.063, 0.397, 4.738], [2.532, 4.304, 3.538], [8.604, 9.53, 6.787], [3.5, 7.447, 0.992], [1.045, 8.288, 10.357], [9.225, 9.643, 2.802], [5.845, 9.374, 8.22], [6.531, 6.009, 1.974], [6.852, 1.75, 7.073], [8.138, 2.32, 4.839], [5.376, 8.123, 5.712], [5.475, 5.96, 9.661], [1.413, 1.491, 6.453], [3.981, 5.798, 6.741], [9.674, 1.492, 7.356], [3.792, 0.986, 7.436], [7.519, 6.757, 5.49], [0.85, 7.912, 2.585], [3.096, 2.388, 1.603], [0.395, 8.76, 5.858], [8.595, 8.85, 9.952], [3.521, 9.479, 9.1], [3.066, 1.568, 4.232], [7.762, 0.662, 9.249], [5.152, 1.187, 9.739], [8.455, 0.873, 1.347], [1.967, 9.669, 3.683], [4.899, 2.772, 6.13], [5.022, 5.378, 4.465], [10.186, 7.12, 7.706], [2.824, 4.922, 10.082], [1.576, 6.287, 5.781], [3.069, 10.159, 1.031], [9.675, 5.401, 3.045], [2.403, 3.798, 6.316], [6.632, 3.155, 1.402], [0.134, 6.025, 10.255], [1.686, 5.786, 1.641], [2.984, 8.723, 6.528], [5.194, 0.178, 5.56]], "Ti": [[6.31, 1.785, 5.128], [3.012, 5.385, 4.859], [4.392, 9.643, 7.06], [8.96, 7.73, 6.318], [8.776, 0.963, 3.499], [10.053, 4.232, 9.635], [7.606, 9.421, 8.366], [5.169, 2.216, 8.054], [10.258, 1.856, 0.912], [9.229, 7.187, 9.343], [5.253, 6.645, 0.851], [0.159, 9.106, 3.931], [2.561, 0.9, 2.573], [3.185, 2.094, 5.892], [10.439, 6.494, 1.818], [9.078, 3.79, 4.045], [4.683, 9.948, 0.055], [6.766, 4.989, 8.861], [6.885, 1.724, 0.373], [2.848, 8.268, 2.754], [0.203, 0.085, 6.637], [2.9, 4.838, 8.057], [5.724, 9.286, 4.273], [8.227, 2.21, 8.236], [1.582, 7.608, 6.934], [0.397, 3.126, 6.878], [2.725, 4.142, 1.612], [2.145, 6.602, 10.362], [5.627, 6.212, 5.942], [5.873, 4.178, 2.751], [1.73, 9.817, 9.764]]}}, "structure_relaxed_by_dft": {"cubic_cell_side_angstrom": 10.466, "positions_angstrom": {"Hf": [[7.909, 6.612, 3.435], [7.755, 9.272, 1.411]], "O": [[4.357, 3.751, 8.492], [7.071, 0.33, 3.991], [7.44, 4.631, 3.851], [4.424, 4.883, 1.728], [1.139, 4.034, 8.428], [5.627, 2.702, 3.751], [9.281, 3.813, 7.853], [10.375, 3.857, 5.382], [9.379, 7.71, 4.437], [2.261, 6.697, 8.492], [6.179, 0.227, 1.233], [8.996, 2.743, 10.084], [6.918, 8.392, 3.144], [0.605, 3.553, 0.63], [8.293, 5.442, 9.613], [0.719, 0.862, 10.186], [8.787, 7.378, 1.584], [5.909, 8.407, 0.516], [9.412, 2.652, 2.735], [6.714, 3.082, 9.175], [4.389, 9.279, 3.142], [3.111, 6.999, 3.899], [6.545, 5.063, 7.181], [7.766, 7.521, 7.992], [0.957, 9.656, 8.087], [0.815, 1.152, 2.319], [10.065, 0.391, 4.753], [2.537, 4.332, 3.547], [8.636, 9.556, 6.792], [3.496, 7.461, 1.023], [1.179, 8.359, 10.465], [9.257, 9.67, 2.787], [5.878, 9.458, 8.244], [6.527, 6.022, 1.988], [6.881, 1.737, 7.096], [8.157, 2.331, 4.862], [5.4, 8.157, 5.752], [5.434, 6.056, 9.687], [1.452, 1.447, 6.439], [3.998, 5.824, 6.795], [9.734, 1.497, 7.349], [3.81, 1.001, 7.476], [7.523, 6.737, 5.497], [0.823, 7.865, 2.648], [3.072, 2.426, 1.594], [0.415, 8.766, 5.849], [8.57, 8.794, 9.965], [3.551, 9.498, 9.112], [3.085, 1.582, 4.205], [7.842, 0.665, 9.256], [5.199, 1.197, 9.757], [8.491, 0.868, 1.333], [1.94, 9.709, 3.609], [4.927, 2.762, 6.152], [5.022, 5.405, 4.509], [10.141, 7.113, 7.675], [2.854, 4.958, 10.1], [1.596, 6.268, 5.833], [3.127, 10.24, 1.017], [9.677, 5.42, 3.084], [2.453, 3.767, 6.363], [6.637, 3.154, 1.384], [0.071, 6.08, 10.233], [1.659, 5.804, 1.602], [2.983, 8.732, 6.571], [5.171, 0.187, 5.564]], "Ti": [[6.339, 1.777, 5.144], [3.03, 5.393, 4.883], [4.402, 9.659, 7.092], [8.946, 7.753, 6.293], [8.801, 0.961, 3.502], [10.097, 4.253, 9.643], [7.642, 9.479, 8.377], [5.207, 2.216, 8.054], [10.269, 1.857, 0.901], [9.078, 7.118, 9.263], [5.236, 6.678, 0.881], [0.146, 9.126, 3.93], [2.551, 0.93, 2.556], [3.214, 2.071, 5.886], [10.41, 6.49, 1.83], [9.094, 3.784, 4.062], [4.724, 9.986, 0.062], [6.604, 4.929, 8.905], [6.923, 1.72, 0.346], [2.833, 8.264, 2.763], [0.22, 0.073, 6.642], [2.933, 4.847, 8.125], [5.728, 9.301, 4.296], [8.297, 2.239, 8.233], [1.564, 7.617, 6.954], [0.458, 3.112, 6.881], [2.724, 4.182, 1.623], [2.115, 6.647, 10.385], [5.635, 6.232, 5.991], [5.898, 4.173, 2.741], [1.774, 9.865, 9.76]]}}, "run_times": ["melt and quench on the learned potential PET-MAD-S 1.6 (with VASP's single points, to correct its pressure), 6 runs (99 to 102 atoms): 7,616 to 8,201 s each on 4 vCPUs (AMD EPYC).", "r²SCAN+rVV10 relaxation in VASP, 6 runs (99 to 102 atoms): 406 to 2,231 s each on 16 vCPUs (AMD EPYC).", "r²SCAN response to a field in VASP, 4 runs (99 to 102 atoms): 1,002 to 2,560 s each on 16 vCPUs (AMD EPYC, Intel Xeon).", "r²SCAN+rVV10 force constants in VASP, 4 runs (99 to 102 atoms): 682 to 906 s each on 16 vCPUs (AMD EPYC, Intel Xeon).", "r²SCAN+rVV10 elastic constants in VASP, 6 runs (99 to 102 atoms): 936 to 3,111 s each on 16 vCPUs (AMD EPYC, Intel Xeon).", "HSE06 levels in VASP, 4 runs (99 to 102 atoms): 179 to 318 s each on 16 vCPUs (AMD EPYC, Intel Xeon).", "r²SCAN optical spectrum in VASP, 4 runs (99 to 102 atoms): 873 to 1,108 s each on 16 vCPUs (AMD EPYC)."]}